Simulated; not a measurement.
{"formula": "Ba3LaInO6", "space_group": "R-3c", "property": "relaxed structure and formation energy", "method": {"name": "r²SCAN", "program": "dft", "known_error": "On oxides and halides in our tests, it missed measured formation enthalpies by 0.07 eV per atom and volumes by 1% on average. Its competing phases and elements may have used any of our builds. Put on one zero, their energies agreed within 0.13 meV per atom in nine of ten, but about one magnetic run in fifty ended in another state."}, "notes": ["A learned potential took the relaxation's first steps, and DFT finished it. No distortion of lower symmetry was looked for, except any that an order of spins or orbitals brings, so the crystal may be unstable against one.", "The hull is built from a list of measured and predicted phases of these elements, in the same method. Most of those were relaxed by a learned potential and then loosely by DFT, which in a few left the potential's cell as it was.", "The formation energy is relative to bcc Ba, double hcp La, tetragonal In and O₂ molecules.", "Our list of phases has no other structure of this formula, so none was compared.", "The gap in r²SCAN is typically 20 to 30% too narrow, by our tests."], "structure": {"cell": {"a": 10.523, "c": 12.231}, "sites": [["Ba", "18e", 0.3638, 0, 0.25], ["La", "6a", 0, 0, 0.25], ["In", "6b", 0, 0, 0], ["O", "36f", 0.0207, 0.1761, 0.3883]], "relaxed_in": "r²SCAN", "before_relaxation": {"source": "a guess, made by putting other elements into another crystal's structure, and relaxing or resizing it with learned potentials", "space_group": "R-3c", "cell": {"a": 10.528, "c": 12.198}, "sites": [["Ba", "18e", 0.363, 0, 0.25], ["La", "6a", 0, 0, 0.25], ["In", "6b", 0, 0, 0], ["O", "36f", 0.0215, 0.1763, 0.3883]]}}, "values": {"formation_energy_eV_per_atom": -2.82, "energy_above_hull_meV_per_atom": 0, "cohesive_energy_eV_per_atom": 5.5, "band_gap_eV": 3.63, "gap_is_direct": true, "least_direct_gap_eV": 3.63, "density_g_per_cm3": 6.47, "volume_Å3_per_atom": 17.77, "magnetic_order": "none", "dimensions_of_bonding": 3, "is_polar": false, "nearest_neighbours_Å": {"In–O": 2.22, "La–O": 2.44, "Ba–O": 2.69}, "neighbours": {"Ba": "8 O at 2.69 to 2.97 Å", "La": "6 O at 2.44 Å [LaO₆ trigonal prism]", "In": "6 O at 2.22 Å [InO₆ octahedron, angles 86 to 94°]", "O": "1 In at 2.22 Å, 1 La at 2.44 Å and 4 Ba at 2.69 to 2.97 Å"}, "shortest_distances_of_other_pairs_Å": {"La–In": 3.06, "Ba–In": 3.51, "Ba–La": 3.83, "Ba–Ba": 3.93}, "lowest_mixture_of_other_formulas": [{"formula": "Ba3In2O6", "space_group": "I4/mmm", "share_of_atoms": 0.5, "formation_energy_eV_per_atom": -2.413, "structure_is_from": "the Materials Project"}, {"formula": "BaLa2O4", "space_group": "Pnma", "share_of_atoms": 0.318, "formation_energy_eV_per_atom": -3.432, "structure_is_from": "the Materials Project"}, {"formula": "BaO", "space_group": "Fm-3m", "share_of_atoms": 0.182, "formation_energy_eV_per_atom": -2.759, "structure_is_from": "the Materials Project"}], "energy_above_that_mixture_meV_per_atom": -20}, "notes_on_the_results": {"notes": ["Through its 8 O, Ba shares faces with 4 Ba and 2 In, edges with 4 Ba and 3 La, and corners with 4 Ba, 2 La and 2 In. Through its 6 O, La shares faces with 2 In, edges with 9 Ba, and corners with 6 Ba. Through its 6 O, In shares faces with 6 Ba and 2 La, and corners with 6 Ba.", "The relaxed crystal is itself among the listed phases, one built by analogy with a form of Ba₃SmInS₆.", "No moments survive from a start with parallel spins.", "The band gap is direct, at Γ."]}, "run_times": {"relaxation_and_ground_state": ["The learned potential PET-MAD, first guess at the structure, which DFT may not use (22 atoms): 18 s on 4 vCPUs (AMD EPYC).", "r²SCAN single point, 2 runs (22 atoms): 18 s (108 k-points) and 29 s (32 k-points, spin-polarised) on 4 vCPUs (AMD EPYC).", "r²SCAN relaxation (22 atoms, 32 k-points, 5 steps): 12 s on 16 vCPUs (AMD EPYC).", "r²SCAN single point with band energies (22 atoms, 32 k-points, bands at 23 k-points): 12 s on 16 vCPUs (AMD EPYC).", "r²SCAN single point with band energies (22 atoms, 32 k-points, bands at 3 k-points): 12 s on 4 vCPUs (AMD EPYC).", "Together these used 12 vCPU-minutes."]}}